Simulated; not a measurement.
{"formula": "TaNb3Se2", "space_group": "C2/m", "property": "plasma frequency and Fermi velocity", "method": {"name": "r²SCAN", "program": "The DFT code and BoltzTraP2 26.3.1", "known_error": "In our tests on 28 metals, its plasma frequencies missed the measured ones by 13% in the median and were mostly too high, most of all in the magnets Fe and FeSn, at 1.7 and 2.6 times the measured."}, "notes": ["BoltzTraP2 interpolated the bands from 1840 irreducible k-points. The sums over the Fermi surface are at 300 K, without spin–orbit coupling. The plasma frequency is Drude's, unscreened. All electrons are taken to have one mean free path λ, which isn't calculated. Correlations that make electrons heavier are left out."], "structure": {"cell": {"a": 14.043, "b": 3.429, "c": 9.338, "beta": 92.38}, "sites": [["Ta", "4i", 0.2442, 0, 0.3776], ["Nb", "4i", 0.0858, 0, 0.6461], ["Nb", "4i", 0.2826, 0, 0.8771], ["Nb", "4i", 0.4148, 0, 0.6011], ["Se", "4i", 0.0766, 0, 0.186], ["Se", "4i", 0.3603, 0, 0.1399]], "relaxed_in": "r²SCAN", "starting_structure": "a calculated one, made by putting other elements into a structure from the Materials Project or the Crystallography Open Database and relaxing it with the learned potential PET-OMat"}, "values": {"plasma_frequency_eV": 2.45, "rms_fermi_velocity_1e5_m_per_s": 2.99, "resistivity_times_mean_free_path_1e-16_ohm_m2": 26.6, "lowest_plasma_frequency_eV": 2.12, "highest_plasma_frequency_eV": 2.82, "resistivity_times_mean_free_path_along_best_axis_1e-16_ohm_m2": 21.2, "resistivity_times_mean_free_path_along_worst_axis_1e-16_ohm_m2": 32.2}, "ground_state": {"method": "r²SCAN", "program": "dft", "energy_above_hull_meV_per_atom": 11, "magnetic_order": "none"}, "notes_on_the_results": {"notes": ["The plasma frequency is 2.82 eV along b, 2.36 at 5° from a and 2.12 at 5° from the normal to the ab plane, with a root mean square of 2.45. On their own k-mesh, these sums have 0.48 states per eV and atom at the Fermi level.", "The resistivity times λ is 21.2 × 10⁻¹⁶ Ω m² along b, 29.0 at 11° from the normal to the bc plane and 32.2 at 11° from c, with a harmonic mean of 26.6."]}, "run_times": {"this_property": ["r²SCAN single point with band energies, 8 runs (12 atoms, 225 k-points): from 12 s (bands at 111 k-points) to 42 s (bands at 320 k-points) on 16 vCPUs (AMD EPYC), summing to 4.0 min.", "BoltzTraP2, band interpolation and Boltzmann transport, 4 runs (12 atoms): from 3 s (8 bands, 111 irreducible k-points) to 16 s (9 bands, 1,840 irreducible k-points) on 4 vCPUs (AMD EPYC), summing to 26 s.", "Together these used 65 vCPU-minutes."]}}